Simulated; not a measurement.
{"formula": "BaBe2Si2O7", "space_group": "Pmn2_1", "property": "point defect", "of": {"defect": "Ba vacancy"}, "method": {"name": "HSE06 supercell at one k-point, with the atoms held where r²SCAN left them after a search in PBEsol, and corrected for its size", "program": "VASP 6.6.1, with our DFT code for the band gap and the permittivities, and pydefect 0.10.1 for the correction", "known_error": "This sort of defect wasn't checked systematically, but donors' levels deeper than 0.1 eV were 0.3 eV from measured ones on average, and anion vacancies' 0.5 eV; it binds localised holes less deeply than our study in r²SCAN, by up to 2 eV in the widest gaps."}, "notes": ["Charges from +2 to −2 were calculated, in a supercell of 96 atoms whose images lie 9.8 Å apart. There, at one mean-value k-point, away from Γ, VASP relaxed 53 defect structures with PBEsol, and then, with r²SCAN, the best at each charge that the defect held. A relaxation stops, often at its first step in the second functional, once it is predicted to gain under 4 meV more in the first or 8 meV in the second, and that gain is counted. One that runs out of steps may have up to 50 meV left. The size correction (after Kumagai and Oba) uses a static permittivity of 8.7 to 9.5 by axis.", "Only the nearest neighbours are listed, so longer bonds may be left out.", "The remaining notes are on the crystal's structure and ground state.", "The gap in r²SCAN is typically 20 to 30% too narrow, by our tests."], "caution": "Some of these results are doubtful; see the notes after them.", "structure": {"cell": {"a": 11.648, "b": 4.918, "c": 4.675}, "sites": [["Ba", "2a", 0, 0.2027, 0], ["Be", "4b", 0.2491, 0.8308, 0.007], ["Si", "4b", 0.1285, 0.675, 0.5209], ["O", "2a", 0, 0.7751, 0.4093], ["O", "4b", 0.133, 0.7302, 0.8603], ["O", "4b", 0.1394, 0.3553, 0.4522], ["O", "4b", 0.2231, 0.8663, 0.3579]], "relaxed_in": "r²SCAN", "starting_structure": "a measured one from the Crystallography Open Database"}, "values": {"host_band_gap_eV": 7.64, "stable_charges": [1, -1, -2], "transition_levels": [{"charges": "+1/-1", "above_valence_band_eV": 0.91, "below_conduction_band_eV": 6.72}, {"charges": "-1/-2", "above_valence_band_eV": 1.27, "below_conduction_band_eV": 6.36}]}, "ground_state": {"method": "r²SCAN", "program": "our DFT code", "energy_above_hull_meV_per_atom": 0, "magnetic_order": "none"}, "notes_on_the_results": {"notes": ["VASP then ran HSE06 on four of the defect's structures and on the perfect cell, with the atoms held. Those are the states that were stable in r²SCAN or might become so, and the hybrid hasn't tested any other charge. The valence-band top is the perfect cell's highest level, moved by r²SCAN's step from its k-point to the true top, and the gap of 7.6 eV is HSE06's by our DFT code.", "As the Fermi level rises through the gap, the defect's charge goes from +1 to −1, then −2. (+1/−1) lies 0.91 eV above the valence-band top and 6.72 eV below the conduction-band bottom. It takes more than one electron at once (negative U), and there the charge 0 lies 0.24 eV higher. (−1/−2) lies 1.27 eV above the valence-band top and 6.36 eV below the conduction-band bottom.", "Counting from the valence-band top, the study from r²SCAN's energies, in the same gap, has (+1/−1) unsettled at 0.34 eV; (−1/−2) at 2.29 eV. That study's energy at a charge of −1 isn't plain r²SCAN's, whose self-interaction tends to spread a carrier. The trapped hole's energy is taken from its orbital, as calculated in the same structure without that carrier. Not all of that study's levels are settled.", "At a charge of −2, its 11 nearest O (at first 2.77 to 3.31 Å away) move about 0.1 Å outwards. At a charge of −1, with one unpaired electron and 71% of the atoms' spin on one O, its 11 nearest O (at first 2.77 to 3.31 Å away) move about 0.1 Å outwards. At a charge of +1, with one unpaired electron and 81% of the atoms' spin on one O, one O atom nearby moves 2.6 Å towards the site, and then has 1 O at 1.38 Å.", "At a charge of +1, HSE06 leaves a force of 0.9 eV/Å, net of any in the perfect cell, on an atom, so that state might gain up to some tenths of an eV by relaxing. With self-interaction taken out, the study in r²SCAN traps a hole 2.29 eV from the valence-band top, at a charge of −1. Methods can differ by half an eV or more on such a carrier, even on one structure.", "At a charge of +2 and 0 at least one starting structure didn't settle, or rearranged the whole cell, and is left out. At a charge of 0 or above, the vacancy's holes can bond the anions around it in many ways. So further starting structures brought those anions together, or moved one towards the empty site. The most promising new structures, if any, were also relaxed in r²SCAN, and count where it finds them clearly lower. A still lower one isn't ruled out.", "HSE06 often makes so wide a gap too narrow, by a few tenths of an eV or, in the widest, by over 2 eV, so levels may lie further from one edge or both than is given, and one just inside the true gap may be missed."]}, "run_times": {"this_property": ["Our DFT code, r²SCAN single point (24 atoms, 32 k-points): 13 s on 4 vCPUs (AMD EPYC).", "Our DFT code, HSE06 single point with band energies (24 atoms, 18 k-points, bands at 2 k-points): 61 s on 16 vCPUs (AMD EPYC).", "Our DFT code, r²SCAN single point with band energies (24 atoms, 72 k-points, bands at 4 k-points): 24 s on 4 vCPUs (AMD EPYC).", "Our DFT code, r²SCAN DFPT Γ-point phonons, permittivity and Born charges with their ground state (24 atoms, 32 k-points, further k-points of its own for the field's response): 42 s on 16 vCPUs (AMD EPYC).", "pydefect, finite-size charge corrections, 47 runs: 2 to 7 s each on 4 vCPUs, summing to 1.9 min.", "Its runs, timed or not, include those on the perfect crystal, and the semilocal search for the defect's structures."]}}